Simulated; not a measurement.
{"formula": "CaMgGe", "space_group": "Pnma", "property": "electronic permittivity and Born charges", "method": {"name": "HSE06 perturbation theory, with the ions held, on the structure from r²SCAN", "program": "dft", "known_error": "In our tests of HSE06 on 19 crystals without moments, the electronic permittivity was typically 2% from the measured one, and at worst 35% too low."}, "notes": ["The indices and the reflectance, at normal incidence, hold well below the gap and above the vibrations, and the polarisability is by Clausius and Mossotti's relation. A single permittivity is a mean over directions, and the single index and the reflectance follow from the mean electronic permittivity. The principal indices are listed lowest first, and the birefringence is their spread.", "Tensors have x along a and y in the plane of a and b, and a Born tensor is that of the atom at its site's listed position, with a row for each direction of the field.", "The structure's stability wasn't tested in HSE06."], "caution": "Some of these results are doubtful; see the notes after them.", "values": {"electronic_permittivity": 15.6, "refractive_index": 3.95, "principal_refractive_indices": [3.868, 3.879, 4.109], "birefringence": 0.241, "reflectance_below_the_gap": 0.356, "electronic_polarisability_Å3_per_formula_unit": 13.7, "electronic_permittivity_tensor": [[15.0, 0, 0], [0, 15.0, 0], [0, 0, 16.9]], "born_charges_e": [{"site": "Ca", "mean": 2.25, "tensor": [[2.22, 0, -0.03], [0, 2.3, 0], [0.27, 0, 2.23]]}, {"site": "Mg", "mean": 1.6, "tensor": [[1.54, 0, 0.35], [0, 1.49, 0], [0, 0, 1.77]]}, {"site": "Ge", "mean": -3.85, "tensor": [[-3.76, 0, 0.03], [0, -3.79, 0], [-0.36, 0, -4.0]]}]}, "structure": {"cell": {"a": 7.5, "b": 4.439, "c": 8.33}, "sites": [["Ca", "4c", 0.0197, 0.25, 0.1805], ["Mg", "4c", 0.1428, 0.25, 0.5634], ["Ge", "4c", 0.2691, 0.25, 0.8856]], "relaxed_in": "r²SCAN", "starting_structure": "a calculated one from the Materials Project"}, "ground_state": {"method": "r²SCAN", "program": "dft", "energy_above_hull_meV_per_atom": 0, "magnetic_order": "none"}, "notes_on_the_results": {"notes": ["Where the gap without exact exchange is narrow or closed, as it is here, HSE06's electronic permittivity can be far off.", "The remaining notes are on the crystal's structure and ground state.", "Learned potentials relaxed some other structures of this formula and put them higher, and DFT didn't calculate them, so one may still be lower.", "In r²SCAN, a gap as narrow as this crystal's is often half the real one, or less."]}, "run_times": {"this_property": ["HSE06 single point (12 atoms, 45 k-points): 22 s on 16 vCPUs (AMD EPYC).", "HSE06 DFPT permittivity and Born charges with their ground state (12 atoms, 45 k-points, 896-point k-mesh for the field's response in a reduced basis, 12-point k-mesh for the exact exchange in that response): 28 min on 32 vCPUs (AMD EPYC).", "Together these used 15 vCPU-hours."]}}